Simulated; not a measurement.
{"formula": "SrCdBi2", "space_group": "I4/mmm", "property": "Seebeck coefficient against doping and temperature", "of": {"carriers": "electrons"}, "method": {"name": "Boltzmann equation at a constant relaxation time, on HSE06's bands with spin–orbit coupling, as our own script fitted them to its levels and r²SCAN's", "program": "The DFT code and BoltzTraP2 26.3.1", "known_error": "In our tests on five undoped semimetals at 300 K, it had the wrong sign in two, and missed the measured coefficients by 8 to 79 μV/K, while it gave another, Fe₂VAl, a false gap of about 1 eV. In later tests with the DFT code on ScAs and WSi₂, whose bands overlap by over 1 eV, it had the right signs, and missed their small coefficients by up to 7 μV/K. Our only test on a doped crystal whose bands overlap by over 0.1 eV in r²SCAN was Cu₃SbSe₄, which is really a semiconductor, and there it missed measured coefficients by up to 370 μV/K."}, "notes": ["BoltzTraP2 interpolated the bands from 566 k-points that symmetry leaves distinct, and misses further points near the edges by about 6 meV.", "Each mass is that of one parabolic band with as many electrons and the same conductivity or Seebeck coefficient. Those are of the electrons alone, and count the undoped crystal's own among them.", "While one sign of carrier conducts, the coefficient depends on how the relaxation time changes with energy, and not on its length. The second set of values has scattering in proportion to the density of states, which in doped crystals missed measurements by more, nearly always falling short, and sometimes had the wrong sign. Among undoped semimetals it had the measured sign in CoSi, NbP, NbAs, TaAs and ScAs, but on r²SCAN's bands not in Fe₂VAl.", "Doping only moves the Fermi level in the static crystal's bands, which is crude at 10²¹ per cm³. Phonon drag and polarons are left out, and whether the crystal can be so doped or so heated isn't calculated."], "caution": "Some of these results are doubtful; see the notes after them.", "structure": {"cell": {"a": 4.614, "c": 23.257}, "sites": [["Sr", "4e", 0, 0, 0.1143], ["Cd", "4d", 0, 0.5, 0.25], ["Bi", "4c", 0, 0.5, 0], ["Bi", "4e", 0, 0, 0.3347]], "relaxed_in": "r²SCAN+rVV10", "starting_structure": "a calculated one from the Materials Project"}, "values": {"net_doping_per_cm3": [1e+18, 1e+19, 1e+20, 1e+21], "seebeck_coefficient_microvolt_per_K": {"300 K": [-107, -107, -106, -22], "600 K": [-91, -92, -97, -41], "900 K": [-80, -80, -85, -52]}, "seebeck_coefficient_with_scattering_by_density_of_states_microvolt_per_K": {"300 K": [-114, -114, -109, -38], "600 K": [-108, -109, -110, -58], "900 K": [-108, -108, -109, -65]}, "seebeck_coefficient_by_axis_microvolt_per_K": {"a": {"300 K": [-118, -118, -112, -22], "600 K": [-99, -99, -104, -41], "900 K": [-85, -86, -89, -53]}, "c": {"300 K": [102, 102, 87, -13], "600 K": [92, 92, 88, -22], "900 K": [74, 74, 72, -18]}}, "conductivity_over_relaxation_time_1e18_per_ohm_m_s": {"300 K": [46, 47, 62, 240], "600 K": [77, 78, 88, 230], "900 K": [100, 110, 110, 220]}, "conductivity_over_relaxation_time_by_axis_1e18_per_ohm_m_s": {"a": {"300 K": [65, 67, 91, 360], "600 K": [110, 110, 130, 340], "900 K": [150, 150, 160, 330]}, "c": {"300 K": [6.9, 6.8, 5.3, 6.7], "600 K": [9.6, 9.4, 8.4, 6.9], "900 K": [11, 11, 10, 7.8]}}, "undoped_seebeck_coefficient_microvolt_per_K": {"300 K": -107, "600 K": -91, "900 K": -80}, "undoped_seebeck_coefficient_with_scattering_by_density_of_states_microvolt_per_K": {"300 K": -114, "600 K": -108, "900 K": -108}, "undoped_seebeck_coefficient_by_axis_microvolt_per_K": {"a": {"300 K": -118, "600 K": -99, "900 K": -85}, "c": {"300 K": 102, "600 K": 92, "900 K": 74}}, "undoped_conductivity_over_relaxation_time_1e18_per_ohm_m_s": {"300 K": 46, "600 K": 77, "900 K": 100}, "undoped_conductivity_over_relaxation_time_by_axis_1e18_per_ohm_m_s": {"a": {"300 K": 65, "600 K": 110, "900 K": 150}, "c": {"300 K": 6.9, "600 K": 9.6, "900 K": 11}}, "undoped_carriers_of_each_sign_per_cm3": {"300 K": 1e+20, "600 K": 2e+20, "900 K": 3e+20}, "fermi_level_above_the_conduction_band_bottom_eV": {"300 K": [0.02, 0.02, 0.04, 0.21], "600 K": [0.02, 0.03, 0.04, 0.22], "900 K": [0.03, 0.03, 0.05, 0.22]}, "conductivity_mass_in_electron_masses": {"300 K": [0.076, 0.077, 0.078, 0.12], "600 K": [0.091, 0.091, 0.092, 0.12], "900 K": [0.1, 0.1, 0.11, 0.13]}, "seebeck_mass_in_electron_masses": {"300 K": [1.6, 1.6, 1.5, 0.74], "600 K": [1.3, 1.3, 1.2, 0.72], "900 K": [1.0, 1.0, 1.0, 0.67]}, "highest_power_factor_over_relaxation_time_1e10_W_per_m_K2_s": {"300 K": 73, "600 K": 100, "900 K": 100}, "doping_at_that_power_factor_per_cm3": {"300 K": 2e+20, "600 K": 3e+20, "900 K": 4e+20}, "seebeck_coefficient_at_that_power_factor_microvolt_per_K": {"300 K": -100, "600 K": -92, "900 K": -83}, "overlap_of_these_bands_eV": 0.05}, "ground_state": {"method": "r²SCAN+rVV10", "program": "dft", "energy_above_hull_meV_per_atom": 0, "magnetic_order": "none"}, "notes_on_the_results": {"notes": ["The bands are r²SCAN's, corrected by a fit to HSE06's own levels at 48 k-points. Near the edges the fit misses a point that is left out of it by about 17 meV, on average.", "The bands have an overlap of 0.05 eV, against an overlap of 0.12 eV in r²SCAN with spin–orbit coupling. A narrow gap or an overlap can change much with the method, and these results with it.", "Within 0.3 eV of their bottom, the conduction bands have minima at a point near k = (0.38, 0.06, 0.39) (8 valleys) and at the zone-boundary point k = (0, 0, 1) (one valley, 0.05 eV higher). Here k is in the reciprocal axes of the conventional cell. Valleys with a barrier of under 15 meV between them count as one.", "If the real crystal has a gap, even HSE06 may leave it too narrow or closed, since the structure was relaxed without one, which can move the bonds that set it.", "The undoped crystal's own electrons and holes change the coefficient by 10 μV/K or more up to 10²⁰ per cm³ at 300 K, up to 10²⁰ at 600 K and up to 10²⁰ at 900 K, and the second set's often at heavier doping and lower temperature too. Those values hang on the overlap, and on giving electrons and holes the same relaxation time.", "The undoped values hang on the overlap, and the coefficient above all on the assumption that electrons and holes have the same relaxation time.", "The values without an axis are for grains of all orientations side by side. It can conduct under 5% as well along c as it does at best, so the coefficient there is of little use, and a few carriers of the other sign can set it.", "The highest power factor is sought among the dopings of 10¹⁷ to 10²¹ per cm³ that give the coefficient the carriers' own sign, and leave the Fermi level within 0.5 eV of the overlap. At 600 and 900 K its coefficient is under 100 μV/K in size, so the carriers' own conduction of heat would leave a poor thermoelectric."]}, "run_times": {"this_property": ["r²SCAN single point, 2 runs (8 atoms): 6 s (49 k-points) and 14 s (512 k-points) on 4 vCPUs (AMD EPYC).", "r²SCAN single point with band energies, 3 runs (8 atoms, 243 k-points): from 15 s (bands at 67 k-points) to 20 s (bands at 60 k-points) on 4 vCPUs (AMD EPYC), summing to 52 s.", "r²SCAN single point with band energies (8 atoms, 243 k-points, bands at 294 k-points): 9 s on 16 vCPUs (AMD EPYC).", "r²SCAN+SOC single point with band energies, 10 runs (8 atoms, 243 k-points): from 14 s (bands at 22 k-points) to 54 s (bands at 92 k-points) on 16 vCPUs (AMD EPYC), summing to 4.7 min.", "Gaussian-process model of a hybrid's correction to the bands, 4 runs: 1 to 2 s each on 4 vCPUs (AMD EPYC), summing to 7 s.", "HSE06+SOC single point with band energies, 3 runs (8 atoms, 25 k-points, light settings): from 86 s (bands at 18 k-points) to 1.9 min (bands at 12 k-points) on 16 vCPUs (AMD EPYC), summing to 4.8 min.", "BoltzTraP2, band interpolation and Boltzmann transport (8 atoms, 6 bands, 566 irreducible k-points): 11 s on 4 vCPUs (AMD EPYC).", "BoltzTraP2, band interpolation and search for valleys (8 atoms, 6 bands, 566 irreducible k-points): 10 s on 4 vCPUs (AMD EPYC).", "Together these used 2.7 vCPU-hours."]}}